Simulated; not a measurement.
{"material": "amorphous SiO₂/largely crystalline HfO₂ with an oxide layer of 75% Gd and 25% Ge", "family": "dipole layers between amorphous silica and largely crystalline hafnia", "design": {"dopant": "Ge", "codopant": "Gd", "share": 75}, "added_cations_1e14_per_cm2": {"Gd": 5.44, "Ge": 1.81}, "method": "Learned potentials made this structure. NEP89 quenched the two films, and PET-MAD relaxed them, and then, with every mass set to 25 u, melted the middle of the stack at 5000 K, held it at 3200 K for 4.5 ps, cooled it to 1400 K in 9 ps and then to 100 K, and relaxed it. r²SCAN in VASP at 420 eV (PAW, Γ point, dipole correction) then relaxed it for up to 12 steps, towards 0.12 eV/Å. Atoms tagged 0 stayed where the potentials put them, and those tagged 2 moved as one body. A threshold shift is the vacuum step of a blank, which is the same stack with a layer of HfO₂, less this stack's. The learned potential is poor for open 4f shells, so it melted Y in place of Gd, and only the DFT relaxation tells the two apart. There Gd is trivalent, with its 4f electrons held in the core, so their levels are left out of the gap. Our DFT code has no PAW file of Eu, Gd or Yb with 4f in the core, so VASP calculated these cells. The undoped ones are our DFT code's.", "check_against_measurements": "This method missed its check: for six elements, differences between mean shifts were 0.32 V off, where 0.25 was allowed and predicting no change gives 0.44. That supports a large change's direction, and not its size. The other quantities are unchecked. Measured with Gd alone, in other stacks: about −0.35 V from a cap of unknown dose, though +0.11 V without the gate's silicon overlayer (Caraveo-Frescas et al., Applied Physics Letters, 2012). No measured shift was compared for Ge.", "limits": "There is no silicon channel, gate metal or fixed charge, and the layer was put at the interface by hand. The potentials have no explicit long-range electrostatics. PET-MAD's energies favour large dipoles more than r²SCAN's do, so it probably exaggerates differences between layers. The slab's free faces can set its gap. The melt's height is fixed by an assumed volume for each oxide, which the added thickness mostly repeats.", "note": "This is one small glass. Its step scatters from glass to glass by 0.6 to 1.2 V, depending on the layer, so only the mean of many is a prediction. A state's shares are of its weight inside VASP's PAW spheres, and another division would give other shares.", "zero_of_the_shifts": "The blank only adds HfO₂ to HfO₂, which should shift nothing, yet its vacuum step lies 0.26 ± 0.05 V from that of the stack with no layer, for an unknown cause. So the zero of these shifts is unsure by about that much, and those from the blank were mostly more negative than the measured ones.", "threshold_shift_of_all_cells_V": {"mean": -0.382, "standard_error": 0.074, "cells": 127, "mean_from_the_stack_with_no_layer": -0.122}, "r2SCAN": {"vacuum_step_hafnia_less_silica_eV": -0.546, "slab_gap_eV": 3.169, "highest_filled_state_shares": {"O": 0.9, "Si": 0.0, "Hf": 0.07, "Ge": 0.0, "Gd": 0.03}, "lowest_empty_state_shares": {"O": 0.38, "Si": 0.01, "Hf": 0.25, "Ge": 0.23, "Gd": 0.14}, "threshold_shift_V": -1.072, "largest_force_left_eV_per_angstrom": 0.905, "dopants": {"Gd": {"effective_coordination_number": 4.86, "oxygen_bond_angstrom": 2.258, "share_of_its_oxygens_on_Si": 0.19, "share_of_its_oxygens_on_Hf": 0.69}, "Ge": {"effective_coordination_number": 3.95, "oxygen_bond_angstrom": 1.762, "share_of_its_oxygens_on_Si": 0.12, "share_of_its_oxygens_on_Hf": 0.62}}, "Si_O_Si_bridges": 45, "oxygens_on_one_Si": 6, "O_O_bonds": 0}, "structure_from_the_learned_potentials": {"cell_angstrom": [10.5, 10.5, 29.0], "elements": "O O O O Si O Si O O O O O Si O O Si Si Si O Si Si O O O Si O Si O O Si O O O Si O O O O O Si Si O O Si O O O O O Si Si O O O O O O Si Si O Si O O O Si Si O O Si O O Si O O Hf Hf O O O O O O O O O Hf Hf O Hf O Hf Hf Hf Hf O O Hf O Hf O O O O O O O O Hf Hf O Hf Hf Hf O O O Hf O O O O O O Hf O Hf O O O O O O Hf Hf O O O Hf O O O O Hf Hf O O O O Ge Ge O O Gd O Gd Gd O O Gd O O Gd O Gd O", "tags": "101100001101111010111001000011101101111100010001011101000000111001010010112112121122211212111222212212111212222211222221211211111212212111122212111111111111111111111", "positions_angstrom": [[6.254, 0.519, 11.942], [8.443, 6.073, 7.669], [7.655, 8.745, 12.353], [8.648, 0.316, 13.313], [9.724, 2.888, 8.15], [2.887, 0.908, 7.855], [4.263, 3.494, 6.822], [10.034, 6.24, 5.659], [0.66, 9.083, 10.04], [2.697, 7.038, 18.126], [4.219, 4.968, 6.156], [9.7, 6.385, 10.053], [3.434, 1.813, 9.106], [4.251, 5.681, 10.381], [0.193, 4.114, 11.191], [7.697, 0.242, 5.68], [1.928, 1.39, 11.641], [8.454, 5.959, 6.036], [6.605, 2.328, 10.109], [7.074, 3.659, 10.892], [4.853, 5.618, 11.877], [3.634, 6.554, 8.017], [2.22, 6.694, 5.853], [2.315, 10.308, 11.549], [1.938, 1.7, 6.768], [7.77, 4.581, 5.445], [6.352, 8.117, 5.939], [4.83, 7.526, 5.795], [7.297, 7.185, 10.117], [6.066, 0.822, 10.355], [5.67, 6.986, 12.182], [3.028, 2.708, 6.066], [8.909, 8.792, 8.772], [8.251, 6.113, 9.309], [8.655, 2.882, 6.963], [9.439, 2.122, 9.581], [5.889, 4.3, 11.84], [7.557, 4.687, 9.745], [2.71, 2.063, 12.84], [9.838, 2.697, 11.082], [7.491, 9.409, 8.323], [9.236, 10.458, 5.236], [0.541, 7.594, 7.754], [1.858, 8.815, 11.124], [6.641, 9.567, 5.207], [3.904, 3.24, 8.415], [10.012, 4.357, 8.785], [6.767, 10.082, 9.603], [6.643, 8.289, 7.522], [3.142, 6.509, 9.557], [7.227, 7.27, 11.767], [2.968, 7.972, 10.256], [7.672, 0.173, 7.314], [1.451, 8.025, 12.471], [0.144, 10.117, 7.521], [0.609, 8.67, 5.352], [5.844, 3.1, 6.651], [0.024, 8.908, 8.602], [0.727, 7.261, 6.153], [7.322, 1.73, 5.128], [0.266, 5.171, 9.943], [2.291, 2.112, 10.206], [1.749, 5.679, 9.684], [1.306, 0.767, 5.596], [0.179, 10.134, 5.891], [7.143, 10.167, 12.988], [0.671, 2.4, 7.569], [8.148, 6.195, 12.484], [3.73, 6.478, 6.42], [7.495, 7.1, 5.393], [4.546, 0.91, 9.844], [7.357, 3.101, 6.034], [10.391, 7.236, 18.151], [8.57, 9.102, 16.151], [7.457, 7.127, 23.444], [1.08, 3.846, 19.723], [5.328, 3.698, 15.107], [8.604, 1.878, 23.872], [2.374, 5.386, 20.027], [8.931, 3.629, 22.059], [7.73, 8.9, 20.032], [10.331, 8.931, 20.153], [3.354, 5.374, 23.87], [0.957, 3.625, 21.866], [0.918, 8.877, 23.825], [1.183, 10.405, 19.709], [1.43, 0.05, 16.414], [8.606, 8.876, 23.872], [6.774, 10.346, 16.32], [6.205, 3.63, 21.86], [3.951, 5.408, 18.682], [3.96, 8.676, 18.52], [6.628, 7.171, 19.756], [7.457, 3.628, 23.446], [3.36, 8.881, 23.869], [6.164, 8.879, 23.813], [4.796, 8.88, 22.339], [1.586, 8.861, 15.418], [10.048, 8.878, 22.35], [3.359, 1.878, 23.868], [2.224, 2.039, 16.173], [3.676, 3.628, 22.051], [7.772, 7.277, 18.065], [5.312, 3.924, 18.05], [5.126, 8.967, 20.13], [3.68, 7.128, 22.059], [2.727, 0.073, 18.137], [4.796, 1.88, 22.339], [7.46, 0.126, 23.445], [0.915, 1.879, 23.827], [10.048, 1.879, 22.351], [2.21, 3.626, 23.449], [8.996, 8.832, 18.301], [0.181, 10.211, 17.903], [8.929, 7.131, 22.054], [6.159, 5.378, 23.816], [2.21, 7.128, 23.45], [6.206, 7.126, 21.858], [0.958, 7.13, 21.865], [0.255, 3.964, 17.686], [3.679, 0.13, 22.052], [5.798, 1.554, 16.841], [7.6, 5.399, 19.882], [2.214, 0.127, 23.451], [5.169, 7.001, 18.347], [1.19, 7.124, 19.651], [7.722, 1.922, 20.305], [0.749, 1.876, 19.945], [5.121, 1.729, 19.949], [0.912, 5.382, 23.817], [3.676, 5.473, 13.0], [8.602, 5.38, 23.869], [4.793, 5.377, 22.341], [6.669, 3.606, 19.735], [6.164, 1.88, 23.813], [2.694, 3.678, 18.183], [10.308, 5.325, 20.118], [6.787, 3.342, 16.367], [7.852, 3.479, 18.13], [8.932, 0.128, 22.06], [0.958, 0.127, 21.87], [6.207, 0.127, 21.859], [6.788, 0.291, 19.882], [10.044, 5.381, 22.345], [5.071, 5.293, 20.286], [10.495, 0.479, 15.093], [10.005, 3.066, 14.141], [5.142, 9.559, 17.194], [1.64, 3.647, 16.681], [9.26, 1.578, 14.481], [7.745, 0.029, 18.12], [6.382, 9.962, 14.369], [4.119, 1.878, 17.998], [8.39, 3.149, 11.789], [2.004, 6.938, 14.273], [3.549, 3.547, 14.083], [8.082, 4.841, 15.844], [2.395, 8.796, 19.965], [9.808, 8.842, 14.463], [7.888, 1.711, 15.553], [0.274, 1.57, 11.77], [8.931, 5.416, 17.975], [2.158, 4.758, 15.448], [9.108, 5.047, 13.972], [10.432, 6.71, 14.478]]}, "structure_after_r2SCAN": {"cell_angstrom": [10.5, 10.5, 29.0], "elements": "O O O O Si O Si O O O O O Si O O Si Si Si O Si Si O O O Si O Si O O Si O O O Si O O O O O Si Si O O Si O O O O O Si Si O O O O O O Si Si O Si O O O Si Si O O Si O O Si O O Hf Hf O O O O O O O O O Hf Hf O Hf O Hf Hf Hf Hf O O Hf O Hf O O O O O O O O Hf Hf O Hf Hf Hf O O O Hf O O O O O O Hf O Hf O O O O O O Hf Hf O O O Hf O O O O Hf Hf O O O O Ge Ge O O Gd O Gd Gd O O Gd O O Gd O Gd O", "tags": "101100001101111010111001000011101101111100010001011101000000111001010010112112121122211212111222212212111212222211222221211211111212212111122212111111111111111111111", "positions_angstrom": [[6.16, 0.499, 11.949], [8.443, 6.073, 7.669], [7.672, 8.825, 12.086], [8.654, 0.331, 13.043], [9.724, 2.888, 8.15], [2.887, 0.908, 7.855], [4.263, 3.494, 6.822], [10.034, 6.24, 5.659], [0.658, 9.069, 10.038], [3.001, 6.586, 17.851], [4.219, 4.968, 6.156], [9.758, 6.338, 10.07], [3.43, 1.808, 9.097], [4.351, 5.661, 10.328], [0.229, 4.03, 11.181], [7.697, 0.242, 5.68], [1.987, 1.282, 11.619], [8.454, 5.959, 6.036], [6.676, 2.229, 10.059], [7.156, 3.55, 10.828], [4.976, 5.546, 11.807], [3.634, 6.554, 8.017], [2.22, 6.694, 5.853], [2.331, 10.187, 11.586], [1.938, 1.7, 6.768], [7.77, 4.581, 5.445], [6.352, 8.117, 5.939], [4.83, 7.526, 5.795], [7.35, 7.059, 10.11], [6.049, 0.766, 10.353], [5.826, 6.866, 12.188], [3.028, 2.708, 6.066], [8.907, 8.787, 8.771], [8.324, 6.033, 9.296], [8.655, 2.882, 6.963], [9.465, 2.084, 9.56], [5.991, 4.222, 11.755], [7.644, 4.597, 9.715], [2.867, 1.975, 12.733], [9.905, 2.594, 11.064], [7.491, 9.409, 8.323], [9.236, 10.458, 5.236], [0.541, 7.594, 7.754], [1.802, 8.715, 11.156], [6.641, 9.567, 5.207], [3.904, 3.24, 8.415], [10.012, 4.357, 8.785], [6.731, 10.024, 9.601], [6.643, 8.289, 7.522], [3.173, 6.449, 9.56], [7.344, 7.277, 11.744], [2.929, 7.866, 10.312], [7.672, 0.173, 7.314], [1.257, 7.884, 12.426], [0.144, 10.117, 7.521], [0.609, 8.67, 5.352], [5.844, 3.1, 6.651], [0.024, 8.908, 8.602], [0.727, 7.261, 6.153], [7.322, 1.73, 5.128], [0.316, 5.114, 9.958], [2.265, 2.042, 10.175], [1.811, 5.561, 9.666], [1.306, 0.767, 5.596], [0.179, 10.134, 5.891], [7.173, 10.155, 12.898], [0.671, 2.4, 7.569], [8.461, 6.53, 12.671], [3.73, 6.478, 6.42], [7.495, 7.1, 5.393], [4.541, 0.913, 9.838], [7.357, 3.101, 6.034], [10.723, 6.785, 17.863], [8.765, 8.673, 15.843], [7.785, 6.607, 23.119], [1.461, 3.338, 19.43], [6.098, 3.464, 14.503], [8.933, 1.358, 23.547], [2.722, 4.899, 19.692], [9.259, 3.109, 21.734], [7.978, 8.407, 19.686], [10.631, 8.426, 19.847], [3.683, 4.854, 23.545], [1.285, 3.105, 21.542], [1.246, 8.357, 23.5], [1.464, 9.888, 19.376], [1.627, -0.474, 16.08], [8.934, 8.356, 23.548], [7.205, 10.091, 16.193], [6.534, 3.11, 21.535], [4.265, 4.94, 18.338], [4.23, 8.238, 18.336], [6.909, 6.656, 19.425], [7.785, 3.108, 23.121], [3.689, 8.361, 23.544], [6.492, 8.359, 23.489], [5.125, 8.36, 22.014], [2.155, 8.374, 15.26], [10.376, 8.358, 22.025], [3.688, 1.358, 23.543], [2.452, 1.476, 15.921], [4.004, 3.108, 21.726], [8.086, 6.787, 17.776], [5.65, 3.491, 17.66], [5.385, 8.345, 19.936], [4.009, 6.608, 21.734], [2.974, -0.53, 17.785], [5.124, 1.36, 22.014], [7.788, -0.394, 23.121], [1.244, 1.359, 23.502], [10.376, 1.359, 22.026], [2.538, 3.106, 23.124], [9.287, 8.35, 18.021], [0.437, 9.711, 17.599], [9.257, 6.611, 21.729], [6.488, 4.859, 23.491], [2.538, 6.608, 23.125], [6.535, 6.606, 21.533], [1.287, 6.611, 21.54], [0.603, 3.454, 17.437], [4.008, -0.39, 21.727], [5.944, 1.228, 16.217], [7.89, 4.894, 19.602], [2.543, -0.393, 23.126], [5.449, 6.581, 17.977], [1.505, 6.621, 19.355], [7.888, 1.355, 19.984], [1.185, 1.36, 19.598], [5.363, 1.277, 19.663], [1.24, 4.862, 23.493], [3.84, 5.285, 12.927], [8.93, 4.86, 23.544], [5.122, 4.857, 22.016], [6.965, 3.078, 19.437], [6.492, 1.361, 23.488], [3.055, 3.138, 17.917], [10.676, 4.828, 19.816], [7.104, 2.944, 16.155], [8.182, 2.948, 17.885], [9.261, -0.392, 21.735], [1.287, -0.393, 21.545], [6.536, -0.393, 21.534], [6.95, -0.281, 19.486], [10.372, 4.861, 22.02], [5.378, 4.813, 19.934], [10.725, -0.186, 14.622], [10.252, 2.714, 14.099], [5.733, 9.6, 17.682], [1.975, 3.099, 16.431], [9.597, 1.155, 14.336], [8.248, -0.316, 17.9], [6.528, 9.729, 14.282], [4.42, 1.245, 17.686], [8.46, 3.095, 11.77], [2.149, 6.477, 14.24], [4.1, 3.267, 13.901], [8.377, 4.475, 15.738], [2.714, 8.31, 19.715], [9.674, 8.186, 13.895], [8.356, 1.261, 15.567], [0.334, 1.458, 11.73], [9.285, 4.924, 17.784], [2.641, 4.299, 15.341], [9.15, 4.634, 13.812], [10.576, 6.216, 14.379]]}, "run_times": ["melt and quench of 2 cells with the learned potential PET-MAD, 64 runs (165 atoms): 3,140 to 6,475 s each on 4 vCPUs (AMD EPYC, Intel Xeon).", "r²SCAN relaxation in VASP, 128 runs (165 atoms): 1,196 to 7,557 s each on 16 vCPUs (AMD EPYC, Intel Xeon).", "HSE06 single point in VASP, 4 runs (165 atoms): 1,632 to 2,377 s each on 16 vCPUs (AMD EPYC)."]}